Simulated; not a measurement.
{"formula": "Ba2Mg2As2O", "space_group": "P6_3/mmc", "property": "phonon spectrum", "method": {"name": "harmonic phonons by finite displacements in r²SCAN+rVV10", "program": "The DFT code for the forces and phonopy 4.13 for the interpolation, with our own scripts for the force constants and sums", "known_error": "In our tests of r²SCAN on insulators without moments, the highest optical frequency at Γ, without any longitudinal shift, was typically 1.3% from the measured one (91 crystals) and the entropy at 298 K 1.2% (62), with nine in ten within about 6 and 4%, but one soft polar mode was 30% too low."}, "notes": ["The force constants are from frozen waves at 4 distinct wavevectors, on a superlattice that is at least 9 Å across.", "The LO–TO splitting is from Born charges and ε∞ found by perturbation theory with r²SCAN.", "On a superlattice under 10 Å across the displacements may be off by 5% or more, since it has few of the long waves on which they rest.", "The sums over the modes are given whether or not the crystal survives to each temperature, and leave out anharmonicity and thermal expansion.", "An instability between the calculated wavevectors could be missed, as could a weak one to a uniform strain.", "The Debye temperature is that of a Debye spectrum with the same mean frequency, and can lie far from the usual one, which rests on the sound waves.", "The dispersion's lines are in the reciprocal axes of the conventional cell, and run from Γ up to the wave that doubles the primitive cell. A point with * is interpolated, which is least sure for the lowest branches, and can make a real mode imaginary. At ζ = 0 the longitudinal modes have their shift for that direction. On a superlattice under 10 Å across, a low mode with * can be off by half or more, as one was in our test of HfVGe.", "The remaining notes are on the crystal's structure and ground state.", "The gap in r²SCAN+rVV10 is typically 20 to 30% too narrow, by our tests."], "structure": {"cell": {"a": 4.533, "c": 19.442}, "sites": [["Ba", "2a", 0, 0, 0], ["Ba", "2b", 0, 0, 0.25], ["Mg", "4f", "1/3", "2/3", 0.1472], ["As", "4f", "1/3", "2/3", 0.6104], ["O", "2c", "1/3", "2/3", 0.25]], "relaxed_in": "r²SCAN+rVV10", "starting_structure": "a calculated one from the Open Quantum Materials Database"}, "values": {"has_imaginary_modes": false, "highest_frequency_cm-1": 581, "optical_frequencies_at_gamma_cm-1": [46, 46, 50, 50, 66, 73, 73, 78, 101, 101, 104, 106, 106, 114, 114, 114, 114, 122, 128, 137, 154, 228, 229, 257, 257, 258, 258, 261, 261, 261, 261, 315, 315, 315, 315, 335, 336, 543, 581], "frequencies_at_zone_boundary_cm-1": {"A": [25, 25, 25, 25, 37, 37, 65, 65, 65, 65, 99, 99, 104, 104, 104, 104, 114, 114, 114, 114, 134, 134, 154, 154, 228, 228, 258, 258, 258, 258, 261, 261, 261, 261, 315, 315, 315, 315, 335, 335, 581, 581], "M": [61, 63, 65, 72, 74, 74, 75, 80, 90, 93, 98, 107, 112, 121, 122, 123, 123, 128, 130, 131, 151, 158, 160, 166, 226, 226, 247, 247, 248, 248, 254, 256, 278, 282, 302, 302, 330, 331, 379, 382, 523, 523], "L": [62, 62, 68, 68, 75, 75, 78, 78, 91, 91, 102, 102, 116, 116, 123, 123, 126, 126, 130, 130, 153, 153, 164, 164, 226, 226, 247, 247, 248, 248, 255, 255, 280, 280, 302, 302, 330, 330, 380, 380, 523, 523]}, "dispersion_cm-1": {"(ζ, 0, 0)": {"ζ = 0": [0, 0, 0, 46, 46, 50, 50, 66, 73, 73, 78, 101, 101, 104, 106, 106, 114, 114, 114, 122, 128, 136, 137, 154, 228, 229, 257, 258, 258, 261, 261, 261, 261, 266, 315, 315, 315, 335, 336, 368, 543, 581], "ζ = 1/4*": [44, 53, 56, 61, 66, 68, 74, 83, 86, 88, 89, 102, 109, 112, 113, 113, 118, 120, 122, 123, 133, 139, 142, 147, 222, 223, 252, 253, 254, 255, 259, 263, 277, 281, 308, 309, 326, 330, 373, 377, 530, 536], "ζ = 1/2": [61, 63, 65, 72, 74, 74, 75, 80, 90, 93, 98, 107, 112, 121, 122, 123, 123, 128, 130, 131, 151, 158, 160, 166, 226, 226, 247, 247, 248, 248, 254, 256, 278, 282, 302, 302, 330, 331, 379, 382, 523, 523]}, "(ζ, ζ, 0)": {"ζ = 0": [0, 0, 0, 46, 46, 50, 50, 66, 73, 73, 78, 101, 101, 104, 106, 106, 114, 114, 114, 122, 128, 136, 137, 154, 228, 229, 257, 258, 258, 261, 261, 261, 261, 266, 315, 315, 315, 335, 336, 368, 543, 581], "ζ = 1/3*": [63, 63, 66, 68, 78, 78, 85, 85, 94, 94, 111, 111, 117, 117, 124, 124, 135, 139, 144, 144, 146, 150, 152, 152, 225, 225, 247, 249, 253, 253, 258, 258, 268, 270, 335, 335, 339, 341, 342, 342, 522, 522], "ζ = 1/2": [61, 63, 65, 72, 74, 74, 75, 80, 90, 93, 98, 107, 112, 121, 122, 123, 123, 128, 130, 131, 151, 158, 160, 166, 226, 226, 247, 247, 248, 248, 254, 256, 278, 282, 302, 302, 330, 331, 379, 382, 523, 523]}, "(0, 0, ζ)": {"ζ = 0": [0, 0, 0, 46, 46, 50, 50, 66, 73, 73, 78, 101, 101, 106, 106, 113, 114, 114, 114, 114, 128, 137, 154, 155, 228, 229, 257, 257, 258, 258, 261, 261, 261, 261, 315, 315, 315, 315, 335, 336, 581, 581], "ζ = 1/4*": [13, 13, 19, 37, 37, 54, 58, 58, 71, 71, 87, 102, 102, 105, 105, 109, 114, 114, 114, 114, 130, 136, 154, 155, 228, 228, 257, 257, 258, 258, 261, 261, 261, 261, 315, 315, 315, 315, 335, 336, 581, 581], "ζ = 1/2": [25, 25, 25, 25, 37, 37, 65, 65, 65, 65, 99, 99, 104, 104, 104, 104, 114, 114, 114, 114, 134, 134, 154, 154, 228, 228, 258, 258, 258, 258, 261, 261, 261, 261, 315, 315, 315, 315, 335, 335, 581, 581]}}, "density_of_states": {"bin_width_cm-1": 40, "percent_of_modes": [1, 18, 20, 18, 1, 5, 18, 5, 6, 4, 0, 0, 0, 5, 0]}, "mean_frequency_cm-1": 192, "mean_frequency_by_element_cm-1": {"Ba": 93, "Mg": 266, "As": 132, "O": 365}, "debye_temperature_of_the_mean_frequency_K": 369, "widest_gap_cm-1": 140, "branch_groups": [{"branches": 24, "range_cm-1": [0, 166], "kinetic_energy_percent": {"Ba": 48, "As": 46}}, {"branches": 2, "range_cm-1": [222, 229], "kinetic_energy_percent": {"Mg": 72, "O": 18}}, {"branches": 8, "range_cm-1": [247, 282], "kinetic_energy_percent": {"Mg": 81}}, {"branches": 6, "range_cm-1": [302, 382], "kinetic_energy_percent": {"O": 56, "Mg": 42}}, {"branches": 2, "range_cm-1": [522, 581], "kinetic_energy_percent": {"O": 79, "Mg": 21}}], "zero_point_energy_meV_per_atom": 35.8, "vibrational_free_energy_meV_per_atom": {"50 K": 35, "100 K": 31, "200 K": 12, "298 K": -17, "600 K": -149, "1000 K": -382}, "vibrational_entropy_J_per_K_mol_atoms": {"50 K": 4.0, "100 K": 11.7, "200 K": 24.1, "298 K": 32.9, "600 K": 49.4, "1000 K": 62.0}, "isochoric_heat_capacity_J_per_K_mol_atoms": {"50 K": 7.6, "100 K": 14.7, "200 K": 20.7, "298 K": 22.8, "600 K": 24.3, "1000 K": 24.7}, "isochoric_specific_heat_at_298_K_J_per_g_K": 0.326, "mean_on_site_force_constant_N_per_m": {"Ba": 86, "Mg": 110, "As": 86, "O": 138}, "rms_displacement_along_one_axis_at_298_K_Å": {"Ba": 0.096, "Mg": 0.096, "As": 0.093, "O": 0.093}, "rms_displacement_along_one_axis_at_0_K_Å": {"Ba": 0.039, "Mg": 0.056, "As": 0.044, "O": 0.059}, "rms_displacement_by_axis_at_298_K_Å": {"Ba": {"c": 0.099, "perpendicular to c": 0.095}, "Mg": {"c": 0.085, "perpendicular to c": 0.101}, "As": {"c": 0.104, "perpendicular to c": 0.088}, "O": {"c": 0.081, "perpendicular to c": 0.099}}}, "ground_state": {"method": "r²SCAN+rVV10", "program": "dft", "energy_above_hull_meV_per_atom": 67, "magnetic_order": "none"}, "notes_on_the_results": {"notes": ["The optical frequencies at Γ are without the shift of the longitudinal modes, which takes none above the highest.", "The zone's boundary is listed only where a wave doubles the cell. The softest mode there has 58% of its kinetic energy on Ba and 29% on As, and moves the atoms mostly perpendicular to c."]}, "run_times": {"this_property": ["r²SCAN+rVV10 single point (14 atoms, 96 k-points): 29 s on 4 vCPUs (Intel Xeon).", "r²SCAN+rVV10 single point, 29 runs: from 13 s (14 atoms, 96 k-points) to 67 s (28 atoms, 48 k-points) on 16 vCPUs (Intel Xeon), summing to 19 min.", "r²SCAN DFPT permittivity and Born charges with their ground state (14 atoms, 72 k-points, 128-point k-mesh for the density and further k-points of its own for the field's response): 1.8 min on 16 vCPUs (Intel Xeon).", "phonopy, phonon spectrum and thermal properties from given force constants (14 atoms): 5 s on 4 vCPUs (Intel Xeon).", "phonopy, phonon density of states from given force constants (14 atoms): 2 s on 4 vCPUs (Intel Xeon).", "phonopy, phonon dispersion from given force constants (14 atoms): 2 s on 4 vCPUs (Intel Xeon).", "Together these used 5.6 vCPU-hours."]}}